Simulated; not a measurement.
{"formula": "ScPSe2S2", "space_group": "P-1", "property": "Bader charges", "method": {"name": "r²SCAN+rVV10, with Bader's analysis of the density", "program": "our DFT code", "known_error": "In our tests on over 100 crystals, our DFT code's and VASP's mean charges of an element differed by 0.01 e in the median, and by about 0.3 e at most, in perchlorates, where our DFT code's match a calculation with all the electrons."}, "notes": ["A Bader charge is not an oxidation state: in a salt it's usually smaller, and in an alloy it also counts how the atoms share the space.", "Our own script averages the atoms' charges, and gives any maximum of the density on a bond between two like atoms of a non-metal or metalloid to those atoms.", "The remaining notes are on the crystal's structure and ground state.", "The gap in r²SCAN+rVV10 is typically 20 to 30% too narrow, by our tests."], "structure": {"cell": {"a": 6.297, "b": 6.659, "c": 6.707, "alpha": 84.71, "beta": 87.87, "gamma": 83.47}, "sites": [["Sc", "2i", 0.2034, 0.1943, 0.0635], ["P", "2i", 0.3088, 0.7665, 0.8063], ["Se", "2i", 0.1028, 0.5293, 0.7578], ["Se", "2i", 0.3955, 0.7742, 0.1227], ["S", "2i", 0.0914, 0.0204, 0.7479], ["S", "2i", 0.4222, 0.2476, 0.3646]], "relaxed_in": "r²SCAN+rVV10", "starting_structure": "a calculated one from the Open Quantum Materials Database"}, "values": {"mean_charges_e": {"Sc": 1.83, "P": 1.07, "Se": -0.59, "S": -0.86}, "mean_basin_volumes_Å3": {"Sc": 10.9, "P": 12.0, "Se": 30.3, "S": 27.8}}, "ground_state": {"method": "r²SCAN+rVV10", "program": "our DFT code", "energy_above_hull_meV_per_atom": 3, "magnetic_order": "none"}, "run_times": {"this_property": ["Our DFT code, r²SCAN+rVV10 single point with Bader charges (12 atoms, 144 k-points): 19 s on 16 vCPUs (AMD EPYC)."]}}